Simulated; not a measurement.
{"formula": "InPS4", "space_group": "P-42c", "property": "spin–orbit splittings at the band edges", "method": {"name": "r²SCAN with spin–orbit coupling", "program": "dft", "known_error": "In our tests on 11 semiconductors with no atom heavier than tellurium, r²SCAN's split-off energies were typically 5% under the measured ones (in Carrier and Wei, arXiv:cond-mat/0403409), while its gaps are usually too narrow, and its spin splittings have had only one test against measurement (Sakano et al., arXiv:1205.3005)."}, "notes": ["The bands, and so the gap, were made self-consistent with spin–orbit coupling, with no atom moved.", "The remaining notes are on the crystal's structure and ground state.", "The gap in r²SCAN+rVV10 is typically 20 to 30% too narrow, by our tests."], "caution": "The crystal's structure or ground state is in some doubt; see the notes after the results.", "values": {"r²SCAN_gap_without_the_coupling_eV": 2.49, "r²SCAN_gap_with_the_coupling_eV": 2.49, "valence_top_at": "M", "conduction_bottom_at": "Γ", "valence_spin_splitting_meV": 0, "valence_spin_splitting_coefficient_α_eV_Å": "under 0.05", "conduction_spin_splitting_meV": 0, "conduction_spin_splitting_coefficient_α_eV_Å": "under 0.05"}, "measured": ["Measured on InPS4 (I-4): band gap 3.44 eV."], "structure": {"cell": {"a": 6.144, "c": 8.262}, "sites": [["In", "2a", 0, 0, 0.25], ["P", "2b", 0.5, 0, 0.25], ["S", "8n", 0.1942, 0.2989, 0.6104]], "relaxed_in": "r²SCAN+rVV10", "starting_structure": "a guess, made by putting other elements into another crystal's structure, and relaxing or resizing it with learned potentials"}, "ground_state": {"method": "r²SCAN+rVV10", "program": "dft", "energy_above_hull_meV_per_atom": 59, "magnetic_order": "none"}, "notes_on_the_results": {"notes": ["Without the coupling, neither edge is a threefold level that lies clear of the other bands, so no split-off energy is given.", "Spins at the valence edge: the band's two branches lie within 1 meV of each other. Near M they have no splitting that is linear in k, or one with a coefficient under 0.05 eV Å.", "Spins at the conduction edge: the band's two branches lie within 1 meV of each other. Near Γ they have no splitting that is linear in k, or one with a coefficient under 0.05 eV Å.", "The remaining notes are on the crystal's structure and ground state.", "Another structure of this formula, a measured one (COD 2106498) in space group I-4, lies 58 meV per atom below the crystal."]}, "run_times": {"this_property": ["r²SCAN single point, 2 runs (12 atoms): 14 s (36 k-points) and 25 s (150 k-points) on 4 vCPUs (Intel Xeon).", "r²SCAN single point with band energies (12 atoms, 36 k-points, bands at 65 k-points): 7 s on 16 vCPUs (Intel Xeon).", "r²SCAN single point with band energies, 2 runs (12 atoms, 36 k-points, bands at 23 k-points): 23 to 24 s each on 4 vCPUs (Intel Xeon).", "r²SCAN+SOC single point with band energies (12 atoms, 36 k-points, with a search for the band edges over many further k-points): 20 s on 16 vCPUs (Intel Xeon).", "Together these used 13 vCPU-minutes."]}}